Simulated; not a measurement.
{"step": "MoO2Br2* → MoO2Br* + Br*", "covered_by": "O*, 12 in the cell, or 10.7 a nm²", "face": "Mo(110)", "about": "Part of a network of reactions for the thermal atomic layer deposition of Mo on itself. The slab was cut from the crystal at rev-vdW-DF2's lattice (a = 3.149 Å), and is 6.7 Å thick, with its lowest 50% of atoms held. In rev-vdW-DF2's tests of this slab with Cl, CO and an adatom, a finer k-mesh than the energies' moved an energy of adsorption by up to 0.03 eV (1.5%), a wider cell (where the site was the same) by 0.02 eV (0.8%), and more held layers by 0.02 eV (0.9%), where the percentages are of those energies' mean size. ", "method": "Plane-wave PAW DFT in our DFT code. rev-vdW-DF2 made the structures and vibrations, from starts that learned potentials proposed, and r²SCAN+rVV10, optB88-vdW and RPBE are single points on those structures. optB88-vdW is close kin to rev-vdW-DF2, so their agreement shows little. RPBE has no dispersion, so it binds large fragments too weakly, to the slab and to each other. A star marks what is adsorbed. Energies are electronic, with no zero-point energy unless they say so. PET-MAD ran with D3 dispersion. The slab is Mo64, with its lowest 32 atoms held, in a cell of 1.12 nm² by 25 Å, with a dipole correction. Its k-mesh is 2×2 shifted for structures and 3×3 for energies, which are extrapolated from a Gaussian smearing of 0.2 eV. Each energy had a search for lower electronic states. rev-vdW-DF2's also tested for a magnet, and the other methods have spin only where it found one. In a bond or a structure the slab's atoms are marked (s) and the layer's (l), and z is from the slab's highest atom under the layer alone. Atoms count as bonded within 1.22 times the sum of their covalent radii plus 0.1 Å, and hollows of different stacking aren't told apart. Wavenumbers are with the slab held still, so by the reduced mass the stretch of a bond to one of its atoms is too low, by up to about half where that atom is much the lighter. The layer is held still too, so the stretch of a heavy atom's bond to one of its light atoms can be several times too low. The layer's copies are spectators, and whatever the equation names is added to them. Every structure has that same count, which stay whole on the slab but are arranged anew, and its energy is taken against the layer alone, as its own search arranged it, which needn't be the lowest way. What is added can squeeze the spectators into the rest of a small cell, which can cost more than on a wide face at this coverage. Only a metal atom that is added, bare or in a complex, may bond to spectators, and not if one of its ligands is their like. Any other bond to one counts as another species, and so as another step. Whether such a layer would form, or last at a process's temperature, isn't tested here. Each reactant and product is at its lowest found, in a cell of its own with the whole layer. But MoO2Br2* was sought by landing the free molecule, so a lower form may lie behind a barrier. A path may pass through such a form, and the values still count from the given one.", "the_layer_alone_in_rev-vdW-DF2": {"copies_by_their_bonds": {"O to 3 Mo": 11, "O to 4 Mo": 1}}, "search": "The learned potential PET-MAD began 18 scans and 40 guesses with the bonds half made, tried tops in 80 further arrangements of the spectators, and refined the lowest. DFT tried 3 of its lowest paths, and a lower one may exist. Moves between sites, of the spectators too, are taken to be faster than the step.", "known_errors": ["Against 15 barriers of small molecules on Ru, Rh, Ir and NiAl, derived from measurements (three are those of functionals that match molecular beams, one of them RPBE), the mean absolute error was 0.41 eV (46% of the mean size) in rev-vdW-DF2, 0.50 (55%) in r²SCAN+rVV10, 0.35 (39%) in optB88-vdW and 0.16 (18%) in RPBE. On average rev-vdW-DF2 put the 7 from the gas 0.56 eV (77%) too low, the 5 splittings on the surface 0.29 eV (31%) too low and the 3 recombinations 0.28 eV (22%) too high. In rev-vdW-DF2, 29 differences between them of over 0.2 eV (0.87 on average) were 58% off, and 86% had the right sign. So rev-vdW-DF2 missed our pass mark (0.2 eV and 25%, with differences under 50% off and 85% right in sign). RPBE met it. Trends between faces are barely tested. No measured case had a halogen, a precursor or a large ligand, or was on Mo or a silicide.", "In all 26 whole reactions that were checked against tabulated enthalpies (of metal halides, carbonyls and RuO₄), all four methods put the way from the gaseous precursor to the film too far uphill, by a mean 1.6 to 1.9 eV a molecule (47% to 57% of the mean size). Their spread doesn't show this error, and how it's shared among the steps is unknown.", "That check is of clean faces. Among spectators only two values were checked, water's binding among O on Ru and CO's barrier to burning among O on Rh (with 0.44 of a layer, against the measured 0.5), and the mean absolute error was 0.18 eV (20% of the mean size) in rev-vdW-DF2, 0.33 (37%) in r²SCAN+rVV10, 0.18 (21%) in optB88-vdW and 0.27 (30%) in RPBE. These are too few for a pass.", "A lower arrangement may exist. A fragment that is no step's reactant has seldom had such a start.", "Of 161 random states and tops on covered faces, a search twice as long from another seed found one lower by over 0.1 eV for 29 (18%), by 1.12 eV at most, and only a higher one for 25. It found one for 1 of the 2 that had none.", "In 14 random cases with no spin in the narrower cells, VASP's r²SCAN+rVV10 gave the saddles' heights over their two ends within 0.008 eV of this program's on average (1.0% of their mean size), and 0.04 eV at worst."], "outcome": "The top is a saddle that was converged on DFT's forces, with a negative curvature along its mode. DFT relaxations from its two sides gave the structures before and after it. Those could stop at 0.05 eV/Å, so either may be a shelf and no true minimum.", "top_above_the_reactants_eV": {"covered": {"rev-vdW-DF2": 0.67, "r²SCAN+rVV10": 0.66, "optB88-vdW": 0.64, "RPBE": 0.67, "range": "0.03 eV, 5% of their mean size (0.03 eV without RPBE)"}, "clean": {"rev-vdW-DF2": 0.26, "r²SCAN+rVV10": 0.3, "optB88-vdW": 0.25, "RPBE": 0.23}}, "top_above_the_free_molecule_eV": {"covered": {"r²SCAN+rVV10": -2.81, "optB88-vdW": -2.23, "RPBE": -0.15, "signs": "agree"}, "clean": {"rev-vdW-DF2": -5.18, "r²SCAN+rVV10": -5.75, "optB88-vdW": -5.12, "RPBE": -3.07}}, "top_above_the_products_eV": {"covered": {"rev-vdW-DF2": 1.34, "r²SCAN+rVV10": 1.35, "optB88-vdW": 1.24, "RPBE": 1.07, "range": "0.28 eV, 22% of their mean size (0.11 eV without RPBE)"}, "clean": {"rev-vdW-DF2": 0.46, "r²SCAN+rVV10": 0.54, "optB88-vdW": 0.49, "RPBE": 0.54}}, "reaction_energy_eV": {"covered": {"rev-vdW-DF2": -0.67, "r²SCAN+rVV10": -0.69, "optB88-vdW": -0.61, "RPBE": -0.4, "range": "0.29 eV, 49% of their mean size (0.08 eV without RPBE)", "signs": "agree"}, "clean": {"rev-vdW-DF2": -0.2, "r²SCAN+rVV10": -0.24, "optB88-vdW": -0.24, "RPBE": -0.31}}, "rise_of_the_top_from_the_clean_face_eV": {"rev-vdW-DF2": 2.89, "r²SCAN+rVV10": 2.94, "optB88-vdW": 2.89, "RPBE": 2.91, "range": "0.05 eV, 2% of their mean size (0.05 eV without RPBE)", "signs": "agree"}, "entrance": "PET-MAD pressed the molecule through the layer onto the slab and lifted it off in several ways, and DFT relaxed only the highest point of the lowest one or two, with the height of its centre held and springs that keep its bonds from stretching far, which can raise it. A point whose layer then moved by over 0.8 Å is passed over, so the easiest way in may be lower. It lay 2.1 Å from the slab, and at -0.49 eV against the free molecule in rev-vdW-DF2. So no clear barrier over the gas was seen, but the potential may hide one further in. In rev-vdW-DF2 it takes 1.7 eV/Å to hold it there, so it's on a steep slope, and the top lies elsewhere.", "rates": {"about": "By transition-state theory, at kT/h over the highest in free energy of the top and the two sides, with no tunnelling, diffusion or count of equivalent paths. Where two fragments meet, a constant is per site, and is to be multiplied by both coverages. The adsorbate's atoms vibrate harmonically on a rigid slab, with imaginary modes and those under 50 cm⁻¹ raised to that, which understates the entropy of what is loosely bound. They leave out the layer's own vibrations and the entropy of its arrangements.", "°C": [200, 300, 400], "forward": {"rev-vdW-DF2_zero_point_change_to_the_top_eV": -0.03, "rev-vdW-DF2_prefactor_over_the_top_at_300_°C_per_s": "6.5e+12", "log10_rate_constant_per_s": {"rev-vdW-DF2": [5.9, 7.2, 8.0], "r²SCAN+rVV10": [6.0, 7.3, 8.1], "optB88-vdW": [6.3, 7.5, 8.3], "RPBE": [5.9, 7.1, 8.0], "range": [0.4, 0.4, 0.3], "range_without_RPBE": [0.4, 0.3, 0.3]}}, "backward": {"rev-vdW-DF2_zero_point_change_to_the_top_eV": -0.01, "rev-vdW-DF2_prefactor_over_the_top_at_300_°C_per_s": "6.0e+12", "log10_rate_constant_per_s": {"rev-vdW-DF2": [-1.3, 1.1, 2.9], "r²SCAN+rVV10": [-1.5, 1.0, 2.8], "optB88-vdW": [-0.4, 2.0, 3.6], "RPBE": [1.5, 3.5, 4.9], "range": [3.0, 2.5, 2.1], "range_without_RPBE": [1.1, 1.0, 0.8]}}, "from_the_gas": {"about": "Of an ideal gas that is trapped at every collision, and then either leaves or takes this step, on 15 sites a nm². It assumes a free way to where the path begins, which may be a ready hole in the layer, so the real chance may be orders of magnitude lower.", "collisions_per_site_and_s_at_10_Pa": [4800.0, 4300.0, 4000.0], "log10_chance_per_collision_if_the_way_in_is_free": {"rev-vdW-DF2": [0.0, 0.0, 0.0], "r²SCAN+rVV10": [0.0, 0.0, 0.0], "optB88-vdW": [0.0, 0.0, 0.0], "RPBE": [-4.7, -4.8, -4.8], "range": [4.7, 4.8, 4.8], "range_without_RPBE": [0.0, 0.0, 0.0]}}}, "in_rev-vdW-DF2": {"apart": {"MoO2Br2*": "Mo to 4 Mo; Br to 1 Mo; O to 3 Mo (×2)", "MoO2Br*": "Mo to 4 Mo; Br to 1 Mo; O to 3 Mo; O to 2 Mo", "Br*": "Br to 3 Mo"}, "along_the_path": {"before": {"eV_against_the_top_on_the_structures_mesh": -0.14, "parting_Mo1–Br3_Å": 2.6, "bonded": "Mo to 3 Mo; Br to 1 Mo; O to 2 Mo; O to 3 Mo"}, "top": {"eV_against_the_top_on_the_structures_mesh": 0.0, "parting_Mo1–Br3_Å": 3.23, "bonded": "Mo to 3 Mo; Br to 2 Mo; O to 2 Mo; O to 3 Mo"}, "after": {"eV_against_the_top_on_the_structures_mesh": -0.3, "parting_Mo1–Br3_Å": 4.29, "bonded": "Mo to 3 Mo; Br to 3 Mo; O to 2 Mo; O to 3 Mo"}}, "at_the_top": {"bonds_to_the_slab_Å": {"Mo1–Mo(s)": [2.64, 2.69, 3.23], "Br3–Mo(s)": [2.59, 2.7], "O4–Mo(s)": [2.14, 2.23], "O5–Mo(s)": [2.1, 2.12, 2.44]}, "own_bonds_Å": {"Mo1–Br2": 2.42, "Mo1–O4": 1.82, "Mo1–O5": 1.95}, "bader_charge_e": -1.25, "bader_charges_e": {"Mo1": 1.5, "Br2": -0.39, "Br3": -0.36, "O4": -0.97, "O5": -1.03}, "work_function_eV": {"the_layer_alone": 5.94, "with_it": 5.82}, "wavenumbers_cm-1": "64i 21 52 83 120 123 134 169 197 256 292 347 399 519 689", "to_the_nearest_spectators_Å": ["O4–O(l) 2.55", "O5–O(l) 2.77", "O4–O(l) 2.89"], "structure_Å": "Mo1 0.00 0.00 2.11; Br2 -0.07 -0.62 4.45; Br3 0.58 -3.18 2.20; O4 -1.38 1.04 1.54; O5 1.34 1.15 1.29; Mo(s) -1.53 -0.52 -0.04; Mo(s) 1.19 -0.33 -0.22; Mo(s) 0.30 2.25 -0.17; Mo(s) -0.68 -3.04 -0.06; Mo(s) 2.02 -2.91 -0.06; Mo(s) -2.43 2.09 0.00; Mo(s) 3.02 2.22 -0.13; O(l) -3.89 1.20 1.10; O(l) 0.62 3.82 1.08; O(l) -2.10 3.80 1.07"}}, "doubts": ["Some of these results are doubtful; see the notes after them."], "notes_on_the_results": {"doubts": ["On PET-MAD 14 of 56 starts of MoO2Br2* broke up, so it may split where it reaches the slab, as most of those starts put it in a ready hole in the layer. Its state is only the lowest that stayed whole.", "On PET-MAD 97 of 112 starts of MoO2Br2* on the clean face broke up, so it may split as it lands. Its state is only the lowest that stayed whole.", "In rev-vdW-DF2 2 of 5 starts of MoO2Br* on the clean face didn't stay as they were. The lowest of those became MoO* + Br* + O*, 0.30 eV below the given state, which may be short-lived."]}, "run_times": ["a search for a fragment's layers with the learned potential PET-MAD (89 atoms): 1,288 s on 16 vCPUs (AMD EPYC).", "anneals by molecular dynamics, and relaxations with a learned potential, and not DFT (76 atoms): 125 s on one shared H100.", "relaxations with a learned potential, and not DFT (76 atoms): 2 s on one shared H100.", "rev-vdW-DF2 relaxation of a slab in our DFT code, 5 runs (76 atoms): 40 to 62 s each on 16 vCPUs (AMD EPYC).", "rev-vdW-DF2 single point on a slab in our DFT code, with a search for lower electronic states, 4 runs (76 to 81 atoms): 20 to 502 s each on 16 vCPUs (AMD EPYC).", "a search for a fragment's poses with the learned potential PET-MAD (69 atoms): 492 s on 16 vCPUs (AMD EPYC).", "a search for a step's saddles with the learned potential PET-MAD, 2 runs (69 to 81 atoms): 241 to 1,104 s each on 16 vCPUs (AMD EPYC).", "a search for a fragment's poses among spectators with the learned potential PET-MAD (81 atoms): 668 s on 16 vCPUs (AMD EPYC).", "rev-vdW-DF2 search for a saddle and its ends in our DFT code, with the learned potential PET-MAD choosing the steps (81 atoms): 2,558 s on 16 vCPUs (Intel Xeon).", "r²SCAN+rVV10 single point on a slab in our DFT code, with a search for lower electronic states, 2 runs (76 to 81 atoms): 150 to 442 s each on 16 vCPUs (AMD EPYC, Intel Xeon).", "optB88-vdW single point on a slab in our DFT code, with a search for lower electronic states, 2 runs (76 to 81 atoms): 68 to 126 s each on 16 vCPUs (AMD EPYC, Intel Xeon).", "RPBE single point on a slab in our DFT code, with a search for lower electronic states, 2 runs (76 to 81 atoms): 35 to 42 s each on 16 vCPUs (AMD EPYC).", "rev-vdW-DF2 force constants of an adsorbate by finite differences in our DFT code (81 atoms): 464 s on 16 vCPUs (AMD EPYC)."]}